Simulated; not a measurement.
{"formula": "LaScGeO5", "space_group": "C2/c", "property": "Seebeck coefficient against doping and temperature", "of": {"carriers": "electrons"}, "method": {"name": "Boltzmann equation at a constant relaxation time, on r²SCAN's bands with spin–orbit coupling", "program": "The DFT code and BoltzTraP2 26.3.1", "known_error": "In our only tests with gaps over 1 eV in r²SCAN, on three oxides and TiCoSb, whose gaps reach 2.2 eV, it fell short of all 14 measured coefficients, typically by a third."}, "notes": ["BoltzTraP2 interpolated the bands from 167 k-points that symmetry leaves distinct, and misses further points near the edges by about 5 meV.", "Each mass is that of one parabolic band with as many electrons and the same conductivity or Seebeck coefficient.", "The values without an axis are for grains of all orientations side by side. In so low a symmetry the axes are the conductivity's principal ones, which are found anew at each doping and temperature.", "While one sign of carrier conducts, the coefficient depends on how the relaxation time changes with energy, and not on its length. The second set of values has scattering in proportion to the density of states, which in doped crystals missed measurements by more, nearly always falling short, and sometimes had the wrong sign.", "The highest power factor is sought among the dopings of 10¹⁷ to 10²¹ per cm³ that give the coefficient the carriers' own sign, and leave the Fermi level within 0.5 eV of the gap.", "Doping only moves the Fermi level in the static crystal's bands, which is crude at 10²¹ per cm³. Phonon drag and polarons are left out, and whether the crystal can be so doped or so heated isn't calculated.", "The remaining notes are on the crystal's structure and ground state.", "The gap in r²SCAN is typically 20 to 30% too narrow, by our tests."], "structure": {"cell": {"a": 6.872, "b": 9.302, "c": 7.276, "beta": 111.63}, "sites": [["La", "4e", 0, 0.3281, 0.25], ["Sc", "4a", 0, 0, 0], ["Ge", "4e", 0, 0.6785, 0.25], ["O", "4e", 0, 0.087, 0.25], ["O", "8f", 0.1109, 0.2124, 0.6165], ["O", "8f", 0.1757, 0.4372, 0.9249]], "relaxed_in": "r²SCAN", "starting_structure": "a calculated one from the Alexandria database"}, "values": {"net_doping_per_cm3": [1e+18, 1e+19, 1e+20, 1e+21], "seebeck_coefficient_microvolt_per_K": {"300 K": [-418, -226, -77, -12], "600 K": [-510, -314, -137, -26], "900 K": [-566, -369, -183, -49]}, "seebeck_coefficient_with_scattering_by_density_of_states_microvolt_per_K": {"300 K": [-364, -178, -43, 27], "600 K": [-453, -258, -86, 34], "900 K": [-506, -309, -124, 17]}, "seebeck_coefficient_by_axis_microvolt_per_K": {"best conducting": {"300 K": [-418, -227, -77, -14], "600 K": [-511, -315, -138, -30], "900 K": [-568, -371, -186, -53]}, "second": {"300 K": [-418, -226, -77, -13], "600 K": [-510, -314, -137, -26], "900 K": [-566, -369, -184, -50]}, "third": {"300 K": [-417, -226, -76, -6], "600 K": [-508, -312, -135, -19], "900 K": [-564, -366, -180, -43]}}, "conductivity_over_relaxation_time_1e18_per_ohm_m_s": {"300 K": [0.048, 0.48, 4.3, 22], "600 K": [0.044, 0.44, 4.0, 19], "900 K": [0.037, 0.37, 3.4, 16]}, "conductivity_over_relaxation_time_by_axis_1e18_per_ohm_m_s": {"best conducting": {"300 K": [0.053, 0.52, 4.8, 25], "600 K": [0.049, 0.48, 4.4, 23], "900 K": [0.042, 0.41, 3.8, 18]}, "second": {"300 K": [0.05, 0.5, 4.5, 23], "600 K": [0.046, 0.45, 4.2, 20], "900 K": [0.039, 0.38, 3.5, 17]}, "third": {"300 K": [0.042, 0.41, 3.7, 17], "600 K": [0.038, 0.38, 3.4, 15], "900 K": [0.032, 0.32, 2.9, 13]}}, "fermi_level_above_the_conduction_band_bottom_eV": {"300 K": [-0.06, 0.01, 0.13, 0.46], "600 K": [-0.18, -0.06, 0.11, 0.42], "900 K": [-0.33, -0.14, 0.06, 0.36]}, "conductivity_mass_in_electron_masses": {"300 K": [0.58, 0.59, 0.65, 1.3], "600 K": [0.64, 0.65, 0.7, 1.4], "900 K": [0.75, 0.76, 0.84, 1.8]}, "seebeck_mass_in_electron_masses": {"300 K": [0.56, 0.56, 0.57, 0.39], "600 K": [0.57, 0.57, 0.58, 0.43], "900 K": [0.59, 0.59, 0.6, 0.55]}, "highest_power_factor_over_relaxation_time_1e10_W_per_m_K2_s": {"300 K": 3.0, "600 K": 7.5, "900 K": 12}, "doping_at_that_power_factor_per_cm3": {"300 K": 3e+19, "600 K": 9e+19, "900 K": 1e+20}, "seebeck_coefficient_at_that_power_factor_microvolt_per_K": {"300 K": -136, "600 K": -147, "900 K": -161}, "gap_of_these_bands_eV": 4.56}, "ground_state": {"method": "r²SCAN", "program": "dft", "energy_above_hull_meV_per_atom": 9, "magnetic_order": "none"}, "notes_on_the_results": {"notes": ["The bands have a gap of 4.56 eV, against a gap of 4.56 eV without spin–orbit coupling. r²SCAN puts empty f bands too low and filled ones too high, so these results would be unreliable if the narrow f bands of La lay near a band edge, which this calculation doesn't tell.", "Within 0.3 eV of their bottom, the conduction bands have minima at Γ (one valley)."]}, "run_times": {"this_property": ["r²SCAN+SOC single point with band energies, 3 runs (16 atoms, 45 k-points): from 16 s (bands at 25 k-points) to 50 s (bands at 120 k-points) on 16 vCPUs (Intel Xeon), summing to 89 s.", "BoltzTraP2, band interpolation and Boltzmann transport (16 atoms, 22 bands, 167 irreducible k-points): 8 s on 4 vCPUs (AMD EPYC).", "BoltzTraP2, band interpolation and search for valleys (16 atoms, 22 bands, 167 irreducible k-points): 3 s on 4 vCPUs (AMD EPYC).", "Together these used 24 vCPU-minutes."]}}